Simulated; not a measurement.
{"formula": "ZrBi2", "space_group": "I4/mcm", "property": "orbital make-up of the electronic states", "method": {"name": "r²SCAN+rVV10, with Löwdin's projections of the states", "program": "our DFT code", "known_error": "In our tests on 61 crystals, our DFT code and VASP agreed within 0.05 eV on a centre and 1 point on a share nine times in ten, but another choice of orbitals often changes a share by 10 to 60% of itself, and typically moves a centre by 0.1 eV, or by 0.3 for an early metal's d and 0.7 for a metal's p."}, "notes": ["Our DFT code projects the states on free atoms' orbitals, made orthogonal by Löwdin's method, and our own script averages over energy, so counts and shares are approximate.", "A shell's centre is the mean energy of the middle 80% of its filled states, over all its element's atoms, and its marks are the means around their 10% and 90% points. Its count includes its share of the bonds, so a formally empty shell has one too.", "Energies are from the Fermi level, and states are counted down to −17 eV. A shell may have gaps between its marks, so its centre is a mean and needn't be a level. Weight in a distant band can pull a mark far out, and the centre too.", "Densities of states are of both spins, and are converged to about 5%, except beside narrow peaks and in dips. Those at the Fermi level are averaged over about 0.1 eV, so beside a steep edge they take in its tail.", "The rest of the states lies in shells that aren't named, such as most elements' outer s, or in no orbital, as between the atoms. Most metals' empty p shells aren't projected on, so their neighbours' counts and shares take in part of that weight.", "These states are calculated without spin–orbit coupling, which would split Bi 6p."], "caution": "The crystal's structure or ground state is in some doubt; see the notes after the results.", "structure": {"cell": {"a": 7.096, "c": 6.27}, "sites": [["Zr", "4a", 0, 0, 0.25], ["Bi", "8h", 0.1518, 0.6518, 0]], "relaxed_in": "r²SCAN+rVV10", "starting_structure": "a calculated one from the Alexandria database"}, "values": {"filled_shells": {"Zr 4d": {"electrons_per_atom": 3.2, "centre_eV": -2.01, "lower_mark_eV": -6.3, "upper_mark_eV": -0.6}, "Bi 6s": {"electrons_per_atom": 1.7, "centre_eV": -11.11, "lower_mark_eV": -12.6, "upper_mark_eV": -8.2}, "Bi 6p": {"electrons_per_atom": 3.3, "centre_eV": -2.88, "lower_mark_eV": -5.8, "upper_mark_eV": -1.0}}, "states_at_the_fermi_level_per_eV_per_atom": 0.21, "mean_states_per_eV_per_atom_in_ranges_from_the_fermi_level": {"−1.5 to 0 eV": 0.64, "−0.3 to 0 eV": 0.15, "0 to 0.3 eV": 0.5, "0 to 1.5 eV": 0.62}, "shares_at_the_fermi_level_percent": {"Zr 4d": 46, "Bi 6p": 45, "Bi 6s": 5, "the rest": 4}, "states_at_the_fermi_level_per_eV_per_atom_of_its_element": {"Zr 4d": 0.28, "Bi 6s": 0.015, "Bi 6p": 0.14}}, "ground_state": {"method": "r²SCAN+rVV10", "program": "our DFT code", "energy_above_hull_meV_per_atom": 6, "magnetic_order": "none"}, "notes_on_the_results": {"notes": ["Within 1.5 eV of the Fermi level the density of states, per eV and atom and averaged over about 0.1 eV, is highest (1.05) at −1.20 eV. Within 1.5 eV of the Fermi level it is lowest (0.14) at −0.10 eV.", "The remaining notes are on the crystal's structure and ground state.", "The crystal lies 6 meV per atom above another structure of this formula, one from the Materials Project in space group Pnnm.", "Spin–orbit coupling takes the ground state's density of states at the Fermi level from 0.21 to 0.34 per eV per atom."]}, "run_times": {"this_property": ["Our DFT code, r²SCAN+rVV10 single point with density of states (6 atoms, 8×8×8 k-mesh, 14×14×14 k-mesh for the density of states): 14 s on 16 vCPUs (AMD EPYC)."]}}